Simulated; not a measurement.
{"formula": "FeP4", "space_group": "C222_1", "property": "Seebeck coefficient against doping and temperature", "of": {"carriers": "holes"}, "method": {"name": "Boltzmann equation at a constant relaxation time, on HSE06's bands with spin–orbit coupling", "program": "The DFT code and BoltzTraP2 26.3.1", "known_error": "In our only tests with gaps over 1 eV in r²SCAN, on three oxides and TiCoSb, whose gaps reach 2.2 eV, it fell short of all 14 measured coefficients, typically by a third. Our tests had bands that were fitted to HSE06's levels at fewer k-points."}, "notes": ["Each mass is that of one parabolic band with as many holes and the same conductivity or Seebeck coefficient.", "The values without an axis are for grains of all orientations side by side.", "While one sign of carrier conducts, the coefficient depends on how the relaxation time changes with energy, and not on its length. The second set of values has scattering in proportion to the density of states, which in doped crystals missed measurements by more, nearly always falling short, and sometimes had the wrong sign.", "Doping only moves the Fermi level in the static crystal's bands, which is crude at 10²¹ per cm³. Phonon drag and polarons are left out, and whether the crystal can be so doped or so heated isn't calculated.", "The remaining notes are on the crystal's structure and ground state.", "A real form can lie above another if it is made at high pressure or temperature. DFT can also misrank two forms, as r²SCAN puts rutile above anatase, and hcp Co above bcc.", "r²SCAN puts the magnetic metals Cr, Fe and Co too low in energy beside many of their compounds, so one that has been made can seem unstable, most of all where that element is among its competing phases.", "The gap in r²SCAN is typically 20 to 30% too narrow, by our tests."], "caution": "Some of these results are doubtful; see the notes after them.", "structure": {"cell": {"a": 4.989, "b": 10.205, "c": 5.53}, "sites": [["Fe", "4b", 0, 0.1736, 0.25], ["P", "8c", 0.1802, 0.1823, 0.6339], ["P", "8c", 0.2116, 0.4812, 0.6976]], "relaxed_in": "r²SCAN", "starting_structure": "a measured one from the Crystallography Open Database"}, "values": {"net_doping_per_cm3": [1e+18, 1e+19, 1e+20, 1e+21], "seebeck_coefficient_microvolt_per_K": {"300 K": [523, 330, 172, 68], "600 K": [662, 465, 277, 122], "900 K": [732, 534, 339, 163]}, "seebeck_coefficient_with_scattering_by_density_of_states_microvolt_per_K": {"300 K": [416, 222, 71, 34], "600 K": [546, 349, 168, 56], "900 K": [626, 428, 237, 84]}, "seebeck_coefficient_by_axis_microvolt_per_K": {"a": {"300 K": [565, 372, 201, 70], "600 K": [685, 487, 294, 120], "900 K": [739, 540, 344, 158]}, "b": {"300 K": [498, 305, 147, 55], "600 K": [632, 434, 248, 107], "900 K": [705, 508, 314, 145]}, "c": {"300 K": [536, 344, 186, 79], "600 K": [686, 488, 299, 142], "900 K": [758, 559, 364, 185]}}, "conductivity_over_relaxation_time_1e18_per_ohm_m_s": {"300 K": [0.037, 0.36, 3.3, 25], "600 K": [0.029, 0.29, 2.8, 23], "900 K": [0.024, 0.24, 2.3, 20]}, "conductivity_over_relaxation_time_by_axis_1e18_per_ohm_m_s": {"a": {"300 K": [0.026, 0.27, 2.9, 28], "600 K": [0.027, 0.27, 2.7, 25], "900 K": [0.024, 0.24, 2.4, 21]}, "b": {"300 K": [0.059, 0.58, 4.6, 24], "600 K": [0.037, 0.36, 3.3, 23], "900 K": [0.026, 0.26, 2.5, 19]}, "c": {"300 K": [0.025, 0.25, 2.4, 22], "600 K": [0.023, 0.23, 2.2, 21], "900 K": [0.021, 0.21, 2.1, 20]}}, "undoped_seebeck_coefficient_microvolt_per_K": {"900 K": -166}, "undoped_seebeck_coefficient_with_scattering_by_density_of_states_microvolt_per_K": {"900 K": -343}, "undoped_seebeck_coefficient_by_axis_microvolt_per_K": {"a": {"900 K": -145}, "b": {"900 K": -194}, "c": {"900 K": -154}}, "undoped_conductivity_over_relaxation_time_1e18_per_ohm_m_s": {"900 K": 0.00011}, "undoped_conductivity_over_relaxation_time_by_axis_1e18_per_ohm_m_s": {"a": {"900 K": 0.00012}, "b": {"900 K": 0.00013}, "c": {"900 K": 9.9e-05}}, "undoped_carriers_of_each_sign_per_cm3": {"900 K": 2100000000000000.0}, "fermi_level_below_the_valence_band_top_eV": {"300 K": [-0.08, -0.02, 0.06, 0.19], "600 K": [-0.25, -0.13, 0.0, 0.17], "900 K": [-0.44, -0.26, -0.08, 0.13]}, "conductivity_mass_in_electron_masses": {"300 K": [0.76, 0.77, 0.85, 1.1], "600 K": [0.98, 0.98, 1.0, 1.2], "900 K": [1.2, 1.2, 1.2, 1.4]}, "seebeck_mass_in_electron_masses": {"300 K": [1.3, 1.3, 1.6, 2.3], "600 K": [1.9, 1.9, 2.0, 2.3], "900 K": [2.1, 2.1, 2.1, 2.3]}, "highest_power_factor_over_relaxation_time_1e10_W_per_m_K2_s": {"300 K": 12, "600 K": 35, "900 K": 53}, "doping_at_that_power_factor_per_cm3": {"300 K": 5e+20, "600 K": 8e+20, "900 K": 1e+21}, "seebeck_coefficient_at_that_power_factor_microvolt_per_K": {"300 K": 96, "600 K": 134, "900 K": 163}, "with_a_coefficient_of_at_least_100_microvolt_per_K": {"highest_power_factor_over_relaxation_time_1e10_W_per_m_K2_s": {"300 K": 12}, "doping_at_that_power_factor_per_cm3": {"300 K": 4e+20}, "seebeck_coefficient_at_that_power_factor_microvolt_per_K": {"300 K": 100}}, "gap_of_these_bands_eV": 1.81}, "ground_state": {"method": "r²SCAN", "program": "dft", "energy_above_hull_meV_per_atom": 27, "magnetic_order": "none"}, "notes_on_the_results": {"notes": ["HSE06's levels were calculated at every k-point. A rough fit to them, from r²SCAN's bands, served only to choose the first of those k-points.", "The bands have a gap of 1.81 eV, against a gap of 1.08 eV in r²SCAN with spin–orbit coupling.", "Within 0.3 eV of their top, the valence bands have maxima at the zone-boundary point k = (0, 1, 0) (one valley), at a point near k = (0.42, 0.01, 0) (2 valleys, in one spin–orbit branch, 0.05 eV lower), at a point near k = (0.42, 0.01, 0) (2 valleys, in one spin–orbit branch, 0.07 eV lower) and at a point near k = (0, 0.88, 0.36) (2 valleys, 0.29 eV lower). Here k is in the reciprocal axes of the conventional cell. Valleys with a barrier of under 15 meV between them count as one. Where the coupling parts the spins, a valley that is named for a point may lie beside it. Where two bands cross, the interpolation can make the crossing look like a valley.", "The sums count the calculated bands' states within 1.2 eV of the band edges, with BoltzTraP2's limit on the Fermi function's argument (fd._FD_XMAX) set to 60. For the second set, our script finds the mean squared velocity at each energy in bins of 0.005 meV, on up to eight randomly shifted k-meshes.", "BoltzTraP2 interpolated the bands from 313 k-points that symmetry leaves distinct, and misses further points near the edges by about 2 meV. As a check, the sums were repeated with those further points in the interpolation, with other random shifts. That changes the given tables of Seebeck coefficients and conductivities by 1% or less, with a coefficient's size taken as at least 86 μV/K and at most 500.", "The undoped values hang on the gap, and the coefficient above all on the assumption that electrons and holes have the same relaxation time. At 900 K they hold only for a perfect crystal, since a real one's defects can outnumber so few carriers. At 300 and 600 K so few carriers cross the gap that they aren't given.", "The highest power factor is sought among the dopings of 10¹⁷ to 10²¹ per cm³ that give the coefficient the carriers' own sign, and leave the Fermi level within 0.5 eV of the gap. At 900 K it is still rising at one of those limits. At 300 K its coefficient is under 100 μV/K in size, so the carriers' own conduction of heat would leave a poor thermoelectric.", "The remaining notes are on the crystal's structure and ground state.", "The crystal lies 27 meV per atom above another structure of this formula, a measured one (COD 1539808) in space group C2/c."]}, "run_times": {"this_property": ["r²SCAN+SOC single point with band energies, 7 runs (10 atoms, 72 k-points): from 7 s (bands at 12 k-points) to 32 s (bands at 151 k-points) on 16 vCPUs (AMD EPYC), summing to 1.9 min.", "Gaussian-process model of a hybrid's correction to the bands, 4 runs: 3 to 5 s each on 4 vCPUs (AMD EPYC), summing to 15 s.", "HSE06+SOC single point with band energies, 3 runs (10 atoms, 36 k-points, light settings): from 56 s (bands at 20 k-points) to 75 s (bands at 26 k-points) on 16 vCPUs (AMD EPYC), summing to 3.2 min.", "HSE06+SOC single point with band energies, 3 runs (10 atoms, 36 k-points, light settings): from 2.8 min (bands at 13 k-points) to 19 min (bands at 195 k-points) on 16 vCPUs (Intel Xeon), summing to 33 min.", "BoltzTraP2, band interpolation and Boltzmann transport, 2 runs (10 atoms, 20 bands): 46 s (353 irreducible k-points) and 48 s (313 irreducible k-points) on 4 vCPUs (Intel Xeon).", "BoltzTraP2, band interpolation and search for valleys (10 atoms, 20 bands, 313 irreducible k-points): 6 s on 4 vCPUs (Intel Xeon).", "Together these used 10 vCPU-hours."]}}